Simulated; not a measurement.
{"formula": "MgZnSe2", "space_group": "Cm", "property": "surface energy and band edges", "of": {"face": "(3 0 -1)", "terminations": ["MgZnSe2, with MgZnSe2 at 2.04 Å beneath it as cut", "MgZnSe2, with MgZnSe2 at 2.04 Å beneath it as cut"]}, "method": {"name": "r²SCAN+rVV10 on a slab, with HSE06 for the band edges that are marked so", "program": "dft", "known_error": "In our tests on ten faces, ionisation energies were on average 0.4 eV off in HSE06 and 0.8 in r²SCAN, and up to 1.1 and 1.7 too low (MgO), and seven faces' affinities 0.3 and 0.4 eV off on average, and up to 0.9 and 1.2; the surface energy is untested."}, "notes": ["The cut breaks 4.2 Mg–Se (2.55 to 2.57 Å) and 4.2 Zn–Se (2.45 Å) bonds per nm², for the two new faces together.", "The slab's two sides end in the same planes, but their atoms may lie differently, so its energy and stress are their means, and any pair of numbers has one for each.", "The slab is bare and stoichiometric. A learned potential (PET-OMat) chose its cut and starting positions, from which r²SCAN+rVV10 relaxed it, with its middle held. A reconstruction may have been missed.", "The remaining notes are on the crystal's structure and ground state.", "The gap in r²SCAN+rVV10 is typically 20 to 30% too narrow, by our tests."], "structure": {"cell": {"a": 13.558, "b": 4.078, "c": 7.106, "beta": 99.82}, "sites": [["Mg", "2a", 0, 0, 0], ["Mg", "2a", 0.2461, 0, 0.7402], ["Zn", "2a", 0.4944, 0, 0.492], ["Zn", "2a", 0.7483, 0, 0.2495], ["Se", "2a", 0.1913, 0, 0.0683], ["Se", "2a", 0.4371, 0, 0.8005], ["Se", "2a", 0.6781, 0, 0.5452], ["Se", "2a", 0.932, 0, 0.3161]], "relaxed_in": "r²SCAN+rVV10", "starting_structure": "a calculated one from the Alexandria database", "slab": {"atoms": 72, "thickness_A": 18.4, "surface_cell": {"a": 4.08, "b": 23.23, "gamma": 90.0}}}, "values": {"mean_surface_energy_J_per_m2": 0.59, "ionisation_energy_eV": [6.28, 6.31], "electron_affinity_eV": [3.78, 3.81], "ionisation_energy_hse06_eV": [6.61, 6.64], "electron_affinity_hse06_eV": [3.61, 3.64], "mean_tensile_surface_stress_averaged_over_directions_N_per_m": 0.3, "outer_atoms_move_out_from_slab_middle_A": [{"Se": 0.16, "Mg": -0.4, "Zn": -0.5}, {"Se": {"least": 0.11, "greatest": 0.22}, "Mg": -0.43, "Zn": -0.49}]}, "ground_state": {"method": "r²SCAN+rVV10", "program": "dft", "energy_above_hull_meV_per_atom": 26, "magnetic_order": "none"}, "run_times": {"this_property": ["The learned potential PET-OMat, first guess at the structure, which DFT may not use (8 atoms): 7 s on 4 vCPUs (AMD EPYC).", "The learned potential PET-OMat, screening and relaxations of candidate slabs, 4 runs (at most 128 atoms): from 52 s (1 face) to 3.0 min (16 faces) on 16 vCPUs, summing to 5.8 min.", "r²SCAN+rVV10 relaxation in a fixed cell, 6 runs (cell with vacuum): from 27 s (48 atoms, 4 k-points, 4 steps) to 95 s (72 atoms, 6 k-points, 5 steps) on 16 vCPUs (AMD EPYC), summing to 6.0 min.", "r²SCAN+rVV10 single point, 15 runs: from 15 s (48 atoms, 2 k-points, cell with vacuum) to 2.0 min (32 atoms, 84 k-points, cell with vacuum) on 16 vCPUs (AMD EPYC), summing to 13 min.", "r²SCAN+rVV10 single point, 5 runs: from 10 s (8 atoms, 60 k-points) to 48 s (48 atoms, 2 k-points, cell with vacuum) on 4 vCPUs (AMD EPYC), summing to 1.8 min.", "r²SCAN+rVV10 single point with band energies, 3 runs (72 atoms, cell with vacuum): from 3.6 min (6 k-points, bands at 17 k-points) to 5.1 min (5 k-points, bands at 15 k-points) on 16 vCPUs, summing to 12 min.", "r²SCAN+rVV10 single point with band energies, 2 runs (8 atoms, bands at 1 k-point): 9 s (36 k-points) and 11 s (64 k-points) on 4 vCPUs (AMD EPYC).", "HSE06 single point (8 atoms, 64 k-points): 16 s on 16 vCPUs (AMD EPYC).", "HSE06 single point, 3 runs (48 atoms, cell with vacuum): from 7.6 min (2 k-points) to 26 min (3 k-points) on 16 vCPUs (AMD EPYC), summing to 41 min.", "Together these used 21 vCPU-hours.", "These runs were for 5 cuts of its faces together."]}}